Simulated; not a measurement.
{"film": "amorphous Ga–Zn oxide (Ga:Zn = 1:2)", "defect": "an oxygen vacancy", "method": "Plane-wave PAW DFT in VASP 6.6.1, with the potentials In_d, Ga_d_GW, Zn, O and H, at 450 eV, in a periodic amorphous cell of about 72 metal atoms, made self-consistent at the one k-point (¼, ¼, ¼). Each run begins with a rough one in PBEsol, which in a charged cell gives a BRMIX warning, as it starts from neutral atoms. Every run is a single point at a structure that r²SCAN relaxed in our DFT code, in a cell that a learned potential had quenched. A defect's structure is a minimum from a search about one site. It needn't be the lowest there, nor its charge the stable one. The cell has one defect for about 100 O, and a uniform background cancels any charge. Its O are matched to the perfect film's by the least movement, which also names any vacant site, and a distance from the defect is from the nearest of that site and its H. r²SCAN and LAK are meta-GGAs, and HSE06 is a screened hybrid. A quadrupole coupling, as NMR sees it, is C_Q = eQV_zz/h, where V_zz is the largest principal value in size of the electric field gradient at the nucleus, with the atoms at rest and no spin. η is that tensor's asymmetry, from 0 to 1, and near 1 the sign of C_Q means little. Q is 2.85783 for ²H, −25.58 for ¹⁷O, 772 for ¹¹⁵In, 107 for ⁷¹Ga and 122 for ⁶⁷Zn, in mb (Pyykkö, Mol. Phys. 116, 1328, 2018), the last good to 8%. The cores are frozen, so their polarisation is left out. The atoms described are any H, any hydroxyl's O, the nearest metal to any H on metal and, where electrons are trapped, the nearby metal or pair of metals whose spheres gain most s electrons in r²SCAN. Beside an H, those must also match the metals that hold the electrons in our DFT code. If that leaves no O or no metal, the most changed one is added, which is that within 4 Å whose 1s level the defect moves most, up or down. In, Ga and Zn count as bonded to O within 2.65, 2.35 and 2.5 Å, and to H within 2.45, 2.2 and 2.25, and H to O within 1.3.", "film's_making": "The film is modelled by 7 cubic, periodic and stoichiometric cells of 156 atoms, with no surface and no hydrogen of their own. A learned potential cooled each from a melt, at 30 K/ps from 1,900 to 700 K, at no pressure. Most compositions were cooled more slowly, but those like this one then tend to crystallise. 1 more of this film's cells was dropped for beginning to crystallise. r²SCAN relaxed the cells to zero pressure, though a cube keeps a shear stress of about 1 GPa, and aged them: it put a vacancy (neutral, and +2) or a proton at each O, or a hydride beside each metal atom, relaxed, undid that and relaxed again, and kept any form that was over 0.04 eV lower with no O–O or metal–metal bond. A wider search can still find lower ones. A sputtered or ALD film isn't made so, and its structure may differ.", "known_errors": "Against PySCF's r²SCAN with all electrons in 11 small molecules, the gradients at In, Ga and Zn were on average 10 to 12% too small with the usual potentials, and 2 to 4% with semicore ones, which free the next s and p shells. With either they were about 4% too small at O, and 3% too large at H. In four cells of amorphous InGaZnO₄, semicore potentials raised In's by 10%, Ga's by 9% and Zn's by 4%. No value here is corrected for that. In five defects' cells with the usual potentials, a cutoff of 600 eV or four k-points moved an element's in r²SCAN by under 1% on average. No larger cell was tried, and no second code has repeated a film.", "lab_check": "Against seven measured couplings of Zn, Ga and O in crystalline oxides and hydroxides, r²SCAN's median miss was 20%, which misses our bar of 15%, LAK's 20% and HSE06's 18%. r²SCAN's were 20 to 26% too small at three Ga, 43% at the one Zn, and up to 17% too large at three O. With semicore potentials, which we tried afterwards, its median miss was 18%. We found none at In or H, or in a film.", "series": "Quadrupole couplings: oxygen vacancies in amorphous Ga–Zn oxide (Ga:Zn = 1:2)", "cell": {"name": "cell 5, site 138", "atoms_with_no_defect": "Ga24 Zn48 O84", "side_Å": 12.67, "film's_density_g/cm³": 5.14}, "charge": "+2", "metals_about_the_vacant_site_in_the_perfect_film": "GaZn3", "atoms_within_4_Å_of_the_defect_or_described_below,_by_their_numbers_in_this_cell,_xyz_in_Å": "the vacant site: 0.00 0.00 0.00; Ga 2: -1.79 0.75 -0.83; O 112: -1.24 -0.85 -1.57; Zn 27: 2.19 0.05 -0.92; Zn 30: 0.41 1.99 1.28; O 75: 1.84 1.59 -0.03; O 122: -1.39 2.09 0.43; Zn 66: 0.09 -1.18 2.29; O 101: 0.51 0.67 2.77; O 150: 1.72 -0.68 -2.54; O 74: -3.28 0.00 0.00; Zn 36: -0.13 -1.33 -3.04; O 130: -1.56 -1.89 2.29; Zn 41: -2.88 -1.78 -0.98; O 115: 1.89 -1.65 2.56; O 141: -2.14 1.90 -2.23; O 145: 3.57 -0.96 -0.02; Zn 68: -2.76 1.78 1.90; O 105: 0.44 2.07 -3.19", "about_this_form": ["The film doesn't go back once this defect is undone, so its changes include a lasting rearrangement."], "nuclei": [{"nucleus": "¹⁷O of atom 75", "is": "the most changed O within 4 Å", "neighbours_(and_how_many_O_each_metal_has)": "Zn at 1.81 Å (3 O), Ga at 1.86 Å (4 O), Zn at 1.99 Å (4 O)", "from_the_defect_Å": 2.44, "in_the_perfect_film": "Ga at 1.89 Å (4 O), Ga at 1.90 Å (4 O), Zn at 1.97 Å (4 O)", "moved_from_there_Å": 0.94, "in_the_perfect_film_in_r²SCAN": {"C_Q_MHz": 4.19, "η": 0.5}, "C_Q_MHz": {"r²SCAN": 4.7, "LAK": 4.3, "HSE06": 4.92}, "η": {"r²SCAN": 0.48, "LAK": 0.5, "HSE06": 0.48}}, {"nucleus": "⁶⁷Zn of atom 68", "is": "the most changed metal within 4 Å", "neighbours": "O at 1.97, 2.02, 2.03 and 2.10 Å; nearest metal Ga at 2.86 Å", "from_the_defect_Å": 3.79, "in_the_perfect_film": "O at 1.87, 1.94 and 1.96 Å; nearest metal Ga at 2.85 Å", "moved_from_there_Å": 0.53, "in_the_perfect_film_in_r²SCAN": {"C_Q_MHz": 48.3, "η": 0.49}, "C_Q_MHz": {"r²SCAN": 18.0, "LAK": 18.3, "HSE06": 18.3}, "η": {"r²SCAN": 0.64, "LAK": 0.64, "HSE06": 0.67}}], "other_atoms_within_4_Å": {"columns": "the atom (and its neighbours), its distance from the defect in Å, C_Q in MHz in the perfect film in r²SCAN, the same here in r²SCAN, LAK and HSE06, and η here in r²SCAN", "rows": ["Ga 2 (4 O, was 5 O) 2.11 15.4 22.8 22.8 23.7 0.52", "O 112 (GaZn2, was GaZn3) 2.17 3.15 4.76 4.43 4.91 0.79", "Zn 27 (3 O, was 4 O) 2.37 -17.6 59.7 60.3 60.5 0.47", "Zn 30 (4 O) 2.40 24.4 14.9 15.2 15.0 0.66", "O 122 (GaZn3) 2.55 2.27 -1.28 -1.26 -1.35 0.27", "Zn 66 (3 O, was 4 O) 2.57 37.2 53.1 53.6 54.1 0.64", "O 101 (Zn4, was Zn5) 2.89 -1.48 2.38 2.24 2.48 0.72", "O 150 (Zn4) 3.14 -1.29 1.68 1.53 1.76 0.96", "O 74 (GaZn3) 3.28 -3.12 -2.28 -2.11 -2.42 0.14", "Zn 36 (4 O) 3.32 -22.0 -22.3 -22.4 -23.4 0.38", "O 130 (Zn3) 3.36 4.62 -2.72 -2.49 -2.79 0.78", "Zn 41 (4 O) 3.53 -22.0 25.1 25.5 25.3 0.68", "O 115 (GaZn3) 3.58 2.33 2.85 2.71 2.90 0.68", "O 141 (GaZn3) 3.63 -3.63 -2.82 -2.70 -2.94 0.48", "O 145 (GaZn2) 3.70 5.52 4.95 4.56 5.13 0.35", "O 105 (GaZn2) 3.82 4.44 -4.16 -3.89 -4.34 0.93"]}, "run_times": ["r²SCAN ground state, with core levels and field gradients, in VASP, 2 runs (155 to 156 atoms): 492 to 606 s each on 16 vCPUs (AMD EPYC, Intel Xeon).", "LAK ground state, with core levels and field gradients, in VASP (155 atoms): 536 s on 16 vCPUs (AMD EPYC).", "HSE06 ground state, with core levels and field gradients, in VASP (155 atoms): 1,962 s on 16 vCPUs (AMD EPYC)."]}